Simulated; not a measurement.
{"material": "amorphous SiO₂/largely crystalline HfO₂ with an oxide layer of 50% Sn and 50% Sr", "family": "dipole layers between amorphous silica and largely crystalline hafnia", "design": {"dopant": "Sr", "codopant": "Sn", "share": 50}, "added_cations_1e14_per_cm2": {"Sn": 3.63, "Sr": 3.63}, "method": "Learned potentials made this structure. NEP89 quenched the two films, and PET-MAD relaxed them, and then, with every mass set to 25 u, melted the middle of the stack at 5000 K, held it at 3200 K for 4.5 ps, cooled it to 1400 K in 9 ps and then to 100 K, and relaxed it. r²SCAN at 500 eV (PAW, Γ point, dipole correction) then relaxed it for up to 12 steps, towards 0.12 eV/Å. Atoms tagged 0 stayed where the potentials put them, and those tagged 2 moved as one body. The undoped stacks' and crystalline oxides' values were calculated beforehand in the DFT code, with the same PAW files. A threshold shift is the vacuum step of a blank, which is the same stack with a layer of HfO₂, less this stack's.", "check_against_measurements": "This method missed its check: for six elements, differences between mean shifts were 0.32 V off, where 0.25 was allowed and predicting no change gives 0.44. That supports a large change's direction, and not its size. The other quantities are unchecked. No measured shift was compared for Sn. Measured with Sr alone, in other stacks: the most negative of five caps of unknown dose (Kirsch et al., Applied Physics Letters, 2008), whose shifts were 0.25 to 0.6 V in size (Sivasubramani et al., VLSI Symposium 2007).", "limits": "There is no silicon channel, gate metal or fixed charge, and the layer was put at the interface by hand. The potentials have no explicit long-range electrostatics. PET-MAD's energies favour large dipoles more than r²SCAN's do, so it probably exaggerates differences between layers. The slab's free faces can set its gap. The melt's height is fixed by an assumed volume for each oxide, which the added thickness mostly repeats.", "note": "This is one small glass. Its step scatters from glass to glass by 0.6 to 1.2 V, depending on the layer, so only the mean of many is a prediction. A state's shares are as the DFT code divides it among the atoms, and another division would give other shares.", "zero_of_the_shifts": "The blank only adds HfO₂ to HfO₂, which should shift nothing, yet its vacuum step lies 0.26 ± 0.05 V from that of the stack with no layer, for an unknown cause. So the zero of these shifts is unsure by about that much, and those from the blank were mostly more negative than the measured ones.", "threshold_shift_of_all_cells_V": {"mean": -0.624, "standard_error": 0.077, "cells": 123, "mean_from_the_stack_with_no_layer": -0.378}, "r2SCAN": {"vacuum_step_hafnia_less_silica_eV": -1.818, "slab_gap_eV": 2.459, "highest_filled_state_shares": {"O": 0.94, "Si": 0.05, "Hf": 0.0, "Sn": 0.0, "Sr": 0.01}, "lowest_empty_state_shares": {"O": 0.59, "Si": 0.01, "Hf": 0.07, "Sn": 0.31, "Sr": 0.02}, "threshold_shift_V": 0.403, "largest_force_left_eV_per_angstrom": 0.049, "dopants": {"Sn": {"effective_coordination_number": 4.24, "oxygen_bond_angstrom": 1.99, "share_of_its_oxygens_on_Si": 0.27, "share_of_its_oxygens_on_Hf": 0.6}, "Sr": {"effective_coordination_number": 4.52, "oxygen_bond_angstrom": 2.517, "share_of_its_oxygens_on_Si": 0.71, "share_of_its_oxygens_on_Hf": 0.21}}, "Si_O_Si_bridges": 41, "oxygens_on_one_Si": 15, "O_O_bonds": 0}, "structure_from_the_learned_potentials": {"cell_angstrom": [10.5, 10.5, 29.0], "elements": "O O O O O Si Si O Si Si Si O Si Si O O O Si O Si Si O O Si Si Si O O O O O Si O O O O O O O O Si O O O Si O O O O O O O O Si O O O Si Si O Si Si Si O Si O Si O O O O O Hf O O O Hf O Hf O O O O O O O Hf O O O Hf Hf O O O O Hf O O O O O O Hf Hf O Hf O Hf O O Hf O O Hf Hf O O Hf O Hf O Hf O Hf O Hf O O Hf O Hf O O Hf O O O O O O O Hf Hf O Sn O O Sn Sn O O O O Sr Sr O O Sr Sn O O Sr O", "tags": "10101100000011110010110100110001001100111010000101011100101101001011011021122222121211221221222121211111111222211122211221121112221212122121121111111111111111111111", "positions_angstrom": [[9.038, 7.474, 9.904], [6.463, 9.793, 5.1], [7.082, 0.4, 12.097], [7.145, 3.904, 5.481], [5.904, 7.15, 18.639], [9.372, 0.764, 8.886], [5.062, 9.721, 5.938], [4.737, 3.018, 6.024], [2.286, 0.317, 6.018], [1.471, 7.931, 7.287], [6.609, 5.971, 8.374], [3.157, 4.156, 7.754], [2.204, 7.034, 10.985], [8.427, 6.106, 10.541], [1.025, 8.143, 8.803], [7.844, 4.878, 14.329], [5.326, 6.929, 7.999], [5.747, 4.28, 6.216], [0.677, 7.736, 11.176], [3.699, 2.698, 7.214], [10.383, 8.394, 9.914], [3.369, 10.258, 15.265], [3.79, 0.089, 5.382], [8.547, 6.293, 13.737], [8.681, 3.822, 6.049], [6.807, 9.943, 8.368], [9.921, 9.964, 9.732], [2.551, 6.58, 12.458], [4.597, 8.189, 5.829], [6.177, 4.528, 7.767], [0.676, 4.201, 8.393], [3.824, 1.81, 9.884], [8.748, 3.639, 7.669], [8.982, 10.395, 5.161], [8.275, 6.126, 12.127], [6.916, 5.94, 9.942], [1.889, 9.407, 6.73], [8.011, 6.479, 7.653], [9.761, 2.189, 9.62], [7.752, 0.745, 8.762], [2.199, 4.334, 9.082], [4.516, 2.015, 8.433], [5.178, 1.63, 10.797], [9.978, 0.842, 7.378], [9.97, 1.032, 5.762], [5.452, 10.163, 7.478], [8.366, 7.775, 5.338], [2.756, 3.089, 10.065], [2.732, 6.909, 7.035], [1.752, 2.698, 15.296], [0.962, 0.732, 5.154], [3.033, 0.409, 10.082], [2.1, 9.87, 12.384], [0.17, 3.118, 15.401], [9.45, 2.54, 5.402], [2.49, 1.681, 6.892], [3.144, 8.259, 10.456], [7.912, 9.303, 5.679], [5.902, 0.147, 11.095], [6.231, 9.604, 9.837], [9.066, 6.73, 6.393], [5.387, 5.664, 19.182], [4.341, 6.862, 6.69], [4.889, 5.607, 5.784], [3.143, 9.714, 11.232], [9.337, 5.275, 5.711], [9.732, 3.695, 8.952], [2.482, 6.579, 15.39], [0.046, 7.358, 6.723], [2.241, 5.729, 9.92], [9.234, 4.738, 10.108], [7.828, 9.237, 7.313], [9.58, 9.387, 22.36], [8.451, 6.079, 16.868], [4.101, 2.543, 19.855], [0.193, 0.637, 22.08], [6.912, 7.636, 23.45], [5.76, 2.387, 23.89], [4.321, 2.385, 22.37], [2.952, 9.378, 23.832], [1.417, 9.51, 19.608], [0.508, 5.887, 23.896], [6.756, 0.579, 17.934], [5.761, 5.89, 23.89], [1.299, 4.037, 18.205], [9.172, 5.945, 20.004], [6.912, 4.137, 23.456], [2.951, 5.882, 23.844], [3.942, 9.328, 20.183], [0.194, 4.135, 22.083], [9.577, 2.387, 22.362], [2.442, 7.759, 19.671], [2.915, 0.635, 21.885], [5.441, 4.135, 22.074], [2.952, 2.377, 23.849], [3.582, 7.96, 17.961], [9.579, 5.887, 22.358], [4.272, 2.643, 16.669], [0.508, 2.384, 23.9], [7.1, 2.798, 16.666], [6.834, 2.315, 19.856], [7.657, 7.581, 14.333], [9.272, 9.336, 20.246], [5.497, 2.279, 18.161], [8.228, 0.978, 16.446], [6.66, 9.378, 19.885], [10.202, 9.231, 18.388], [5.442, 7.633, 22.064], [4.323, 5.883, 22.369], [2.918, 7.623, 21.884], [8.199, 2.391, 23.828], [7.665, 7.469, 19.905], [9.361, 0.672, 18.424], [1.587, 5.95, 19.864], [1.66, 7.632, 23.469], [1.659, 4.132, 23.476], [8.168, 4.137, 21.871], [8.491, 8.143, 18.23], [10.435, 5.549, 17.848], [8.168, 0.641, 21.87], [6.909, 0.638, 23.453], [3.98, 5.129, 18.172], [2.77, 0.682, 19.674], [8.199, 9.388, 23.82], [2.65, 4.233, 19.725], [9.337, 2.389, 20.286], [7.879, 0.564, 19.823], [2.916, 4.125, 21.892], [0.509, 9.385, 23.897], [4.325, 9.383, 22.362], [9.281, 9.559, 16.356], [1.661, 0.633, 23.471], [0.125, 4.64, 16.04], [0.196, 7.638, 22.075], [7.932, 4.083, 19.827], [5.761, 9.387, 23.883], [8.2, 5.891, 23.822], [1.566, 2.353, 20.075], [8.17, 7.635, 21.868], [4.217, 0.49, 18.213], [4.159, 5.839, 20.313], [5.439, 0.637, 22.068], [0.116, 2.379, 18.63], [5.303, 9.245, 18.349], [6.655, 5.692, 20.35], [3.88, 6.411, 16.635], [9.217, 3.936, 18.297], [1.629, 1.022, 17.866], [7.94, 7.987, 16.262], [7.12, 4.715, 16.208], [4.691, 9.829, 11.867], [6.164, 8.87, 16.517], [10.088, 6.591, 14.009], [0.674, 7.5, 17.996], [8.08, 2.429, 12.93], [1.462, 8.429, 14.053], [5.614, 5.944, 15.86], [10.112, 3.114, 13.912], [1.484, 5.021, 13.78], [2.865, 1.332, 16.238], [9.944, 2.101, 16.453], [7.507, 0.836, 14.727], [5.682, 9.815, 14.162], [6.278, 4.415, 18.399]]}, "structure_after_r2SCAN": {"cell_angstrom": [10.5, 10.5, 29.0], "elements": "O O O O O Si Si O Si Si Si O Si Si O O O Si O Si Si O O Si Si Si O O O O O Si O O O O O O O O Si O O O Si O O O O O O O O Si O O O Si Si O Si Si Si O Si O Si O O O O O Hf O O O Hf O Hf O O O O O O O Hf O O O Hf Hf O O O O Hf O O O O O O Hf Hf O Hf O Hf O O Hf O O Hf Hf O O Hf O Hf O Hf O Hf O Hf O O Hf O Hf O O Hf O O O O O O O Hf Hf O Sn O O Sn Sn O O O O Sr Sr O O Sr Sn O O Sr O", "tags": "10101100000011110010110100110001001100111010000101011100101101001011011021122222121211221221222121211111111222211122211221121112221212122121121111111111111111111111", "positions_angstrom": [[9.074, 7.461, 9.919], [6.463, 9.793, 5.1], [7.129, 0.309, 12.11], [7.145, 3.904, 5.481], [6.581, 6.6, 18.611], [9.381, 0.743, 8.882], [5.062, 9.721, 5.938], [4.737, 3.018, 6.024], [2.286, 0.317, 6.018], [1.471, 7.931, 7.287], [6.609, 5.971, 8.374], [3.157, 4.156, 7.754], [2.254, 7.019, 10.962], [8.475, 6.07, 10.521], [1.044, 8.159, 8.804], [8.372, 4.424, 14.197], [5.326, 6.929, 7.999], [5.747, 4.28, 6.216], [0.733, 7.706, 11.17], [3.699, 2.698, 7.214], [10.418, 8.379, 9.932], [3.987, 9.738, 15.213], [3.79, 0.089, 5.382], [8.981, 5.897, 13.646], [8.681, 3.822, 6.049], [6.807, 9.943, 8.368], [9.933, 9.959, 9.758], [2.68, 6.5, 12.396], [4.597, 8.189, 5.829], [6.177, 4.528, 7.767], [0.676, 4.201, 8.393], [3.847, 1.79, 9.899], [8.748, 3.639, 7.669], [8.982, 10.395, 5.161], [8.434, 6.015, 12.111], [6.95, 5.95, 9.943], [1.889, 9.407, 6.73], [8.011, 6.479, 7.653], [9.777, 2.168, 9.623], [7.762, 0.741, 8.764], [2.205, 4.323, 9.075], [4.516, 2.015, 8.433], [5.213, 1.6, 10.792], [9.978, 0.842, 7.378], [9.97, 1.032, 5.762], [5.452, 10.163, 7.478], [8.366, 7.775, 5.338], [2.775, 3.083, 10.066], [2.732, 6.909, 7.035], [2.444, 2.233, 15.239], [0.962, 0.732, 5.154], [3.043, 0.41, 10.183], [2.158, 9.749, 12.482], [0.865, 2.645, 15.359], [9.45, 2.54, 5.402], [2.49, 1.681, 6.892], [3.192, 8.258, 10.465], [7.912, 9.303, 5.679], [5.917, 0.125, 11.118], [6.249, 9.598, 9.842], [9.066, 6.73, 6.393], [6.056, 5.103, 19.119], [4.341, 6.862, 6.69], [4.889, 5.607, 5.784], [3.191, 9.681, 11.307], [9.337, 5.275, 5.711], [9.742, 3.669, 8.934], [3.132, 6.117, 15.281], [0.046, 7.358, 6.723], [2.258, 5.728, 9.883], [9.26, 4.711, 10.071], [7.828, 9.237, 7.313], [10.253, 8.822, 22.32], [9.08, 5.536, 16.822], [4.776, 2.005, 19.797], [0.866, 0.072, 22.041], [7.585, 7.071, 23.411], [6.433, 1.821, 23.85], [4.994, 1.82, 22.331], [3.625, 8.813, 23.793], [2.096, 8.979, 19.553], [1.181, 5.322, 23.856], [7.482, 0.048, 17.876], [6.434, 5.325, 23.85], [1.962, 3.501, 18.178], [9.845, 5.393, 19.952], [7.586, 3.572, 23.416], [3.624, 5.316, 23.804], [4.603, 8.754, 20.153], [0.867, 3.57, 22.044], [10.251, 1.822, 22.323], [3.105, 7.209, 19.63], [3.588, 0.07, 21.845], [6.114, 3.57, 22.035], [3.625, 1.812, 23.809], [4.243, 7.412, 17.919], [10.252, 5.322, 22.319], [4.985, 2.055, 16.595], [1.182, 1.819, 23.86], [7.789, 2.263, 16.552], [7.509, 1.75, 19.814], [8.172, 7.155, 14.371], [9.954, 8.778, 20.206], [6.189, 1.717, 18.112], [8.946, 0.449, 16.38], [7.341, 8.83, 19.846], [10.885, 8.675, 18.348], [6.115, 7.068, 22.025], [4.996, 5.318, 22.33], [3.591, 7.058, 21.845], [8.872, 1.825, 23.788], [8.327, 6.908, 19.875], [10.068, 0.115, 18.368], [2.276, 5.395, 19.854], [2.334, 7.067, 23.43], [2.332, 3.567, 23.436], [8.841, 3.572, 21.831], [9.163, 7.596, 18.201], [11.083, 5.002, 17.84], [8.841, 0.076, 21.831], [7.582, 0.072, 23.414], [4.633, 4.605, 18.106], [3.453, 0.13, 19.628], [8.873, 8.822, 23.781], [3.326, 3.678, 19.686], [10.008, 1.82, 20.244], [8.575, 0.009, 19.77], [3.589, 3.559, 21.852], [1.183, 8.819, 23.858], [4.998, 8.818, 22.322], [9.995, 8.986, 16.32], [2.334, 0.068, 23.432], [0.809, 4.164, 16.008], [0.869, 7.072, 22.036], [8.591, 3.515, 19.786], [6.434, 8.822, 23.844], [8.873, 5.325, 23.783], [2.239, 1.789, 20.042], [8.844, 7.069, 21.829], [4.932, -0.058, 18.219], [4.852, 5.241, 20.271], [6.112, 0.072, 22.029], [0.803, 1.83, 18.588], [5.97, 8.687, 18.325], [7.328, 5.123, 20.305], [4.491, 5.88, 16.563], [9.885, 3.373, 18.266], [2.344, 0.501, 17.81], [8.566, 7.474, 16.266], [7.768, 4.19, 16.111], [4.746, 9.793, 11.918], [6.793, 8.358, 16.5], [10.539, 6.118, 13.846], [1.365, 6.941, 17.986], [8.746, 1.9, 12.896], [1.877, 8.11, 14.121], [6.243, 5.398, 15.84], [10.752, 2.668, 13.896], [1.972, 4.673, 13.652], [3.514, 0.838, 16.148], [10.655, 1.592, 16.399], [8.293, 0.198, 14.647], [6.266, 9.359, 14.068], [6.935, 3.843, 18.353]]}, "run_times": ["melt and quench of 2 cells with the learned potential PET-MAD, 64 runs (164 atoms): 2,154 to 6,388 s each on 4 vCPUs (AMD EPYC, Intel Xeon).", "r²SCAN relaxation, 127 runs (164 atoms): 113 to 1,072 s each on 16 vCPUs (AMD EPYC, Intel Xeon).", "HSE06 single point, 3 runs (164 atoms): 432 to 1,224 s each on 16 vCPUs (AMD EPYC, Intel Xeon)."]}